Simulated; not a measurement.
{"property": "binding of a point defect to a dislocation", "host": "ZnS", "host_structure": "zinc-blende", "dislocation": "30° Shockley partial", "burgers_vector": "1/6⟨112⟩, 2.20 Å long", "line": "⟨110⟩", "glide_plane": "{111}", "core": "S core", "form": "glide set, unreconstructed", "defect": "Sb in place of S", "series": ["Substitutes for S, and its vacancy, at the 30° Shockley partial (S core) in ZnS, by defect", "Sb in place of S at the dislocations of ZnS, by dislocation"], "definition": "The defect's energy in the perfect crystal less that at its best place found at the core, each over the same cell without it, so that a positive value means attraction. The defect is defined by the atoms added and removed, and may take any shape. The main value has the Fermi level at the middle of each method's own gap, and on each side the charge that HSE06 makes stable there, among those found. The cores' own bands keep their filling.", "cell": "A periodic cell of 576 atoms, 15.2 Å long along the line, has two straight dislocations of opposite sign, joined by a ribbon of intrinsic stacking fault. Each lies 18 Å from the nearest other, and the cell was strained to cancel its mean stress, except along the line. The two cores are chemically unlike, and can carry opposite charges, which shifts each one's electrostatic potential. One dislocation takes the defect.", "method": "Plane-wave PAW DFT in our DFT code, at 0 K, with no vibrations or spin–orbit coupling. Every run has a cutoff of 330 eV (the middle of its fade, and below the program's default for many elements) and Gaussian smearing of 0.01 eV. r²SCAN relaxed the structures, at its own lattice. The values in HSE06 and a dielectric-dependent r²SCAN hybrid (18.4% exact exchange, which is 1/ε∞ in r²SCAN) are single points on those. Each supercell's energy follows our DFT code's search for lower electronic states, magnetic ones included. The reference is a perfect supercell of 576 atoms with the same length along the line. Forces are under 0.02 eV/Å, at the k-point (¼, ¼, ¼). Charged cells have Kumagai and Oba's correction, with r²SCAN's static permittivity (a mean of 8.5), and the two cells are aligned by the potential at the atoms farthest from the cores. A charge counts only where our own test finds its carriers bound to the defect, and not spread through the cell or along a core. A carrier that only a hybrid's own relaxation would trap is missed.", "search": "At the core the learned potential PET-MAD made 55 relaxations, from unlike sites and from random leaps. At each charge of the main search another learned potential relaxed 35 starts. DFT relaxed 39 structures: the lowest of those and some sites picked for their strain or bonding, and at other charges its own lowest and some with a bond opened, and some for their likeness to the crystal's best. The perfect crystal was searched likewise, with 13 in DFT.", "known_errors": "This kind of calculation missed its small check against measurements. In Si, r²SCAN binds neutral O 44% and neutral B 90% more strongly than measured, and neutral Au 53% more weakly, though measurements average over sites. A weaker check of sites, mostly against images of nitride alloys, passed with 9 of 10: in eight cases in GaN, AlN and diamond (four from one experiment) r²SCAN puts the solute on the observed side of the core, as its size alone would, and in GaN it picks the dislocation that gathers more Al, but not the one that gathers more Mg. Binding energies in other hosts, and the charge levels, are unchecked. In 15 repeats, a cell with 1.8 times the atoms changed r²SCAN's binding by 0.025 eV (3%) on average, and by up to 0.08 eV (20%) for a charged dopant in GaAs. In 5, a longer line changed it by 0.016 eV (1%) on average. In 29 random cases, two searches from different seeds, one twice as wide and neither with exchanges of atoms, gave main values within 0.05 eV in 25. For a vacancy and an interstitial in SiC they differed by 0.6 and 0.7 eV (19 and 66%). In 6 cases the energy at some charge differed by over 0.1 eV, so the other charges and the levels are less sure. On 67 bindings in 14 semiconductors, r²SCAN in VASP differed by 0.024 eV (2%) on average, and at most by 0.18 eV (43%), for Cu in InP. That leaves out five in which VASP ended in another spin state, and those in which it gave no value. In 58 tests of r²SCAN, PBEsol and RPBE on small cells, these settings gave forces within 0.5% of those at 600 eV with the default cores.", "doubts": ["A charged defect's binding here includes the electrostatic potential of a charged line, which depends on the distance to the other core, and in a real crystal on its screening.", "Some of these results are doubtful; see the notes after them."], "charge": {"at_the_core": 1, "in_the_perfect_crystal": -1}, "binding_energy_eV": {"r²SCAN": 1.52, "HSE06": 1.95, "dielectric-dependent r²SCAN hybrid": 1.75}, "agreement": "All find attraction. They span 0.43 eV, or 25% of their mean size.", "by_charge": {"+3": {"r²SCAN at the core": "2 S + 1 Zn at 2.52–2.63 Å, 0.0 μB, but not stable while the clean core is neutral, so the core itself may hold these carriers", "r²SCAN in the perfect crystal": "leaves holes in a band"}, "+2": {"r²SCAN at the core": "1 S + 3 Zn at 2.55–2.66 Å, 1.0 μB, but not stable while the clean core is neutral, so the core itself may hold these carriers", "r²SCAN in the perfect crystal": "4 Zn at 2.74–2.75 Å, 3.0 μB, and metastable, as freeing carriers to a band gains 0.07 eV"}, "+1": {"r²SCAN at the core": "3 Zn + 1 S at 2.50–2.61 Å, 0.0 μB", "r²SCAN in the perfect crystal": "4 Zn at 2.57–2.72 Å, 2.0 μB", "binding_eV": {"r²SCAN": 2.74, "HSE06": 3.04}}, "0": {"r²SCAN at the core": "4 Zn at 2.51–2.66 Å, 1.0 μB", "r²SCAN in the perfect crystal": "4 Zn at 2.51–2.64 Å, 1.0 μB", "binding_eV": {"r²SCAN": 0.5}}, "−1": {"r²SCAN at the core": "4 Zn at 2.48–2.51 Å, 0.0 μB", "r²SCAN in the perfect crystal": "4 Zn at 2.48 Å, 0.0 μB", "binding_eV": {"r²SCAN": -0.08, "HSE06": -0.12}}}, "charge_levels": {"about": "Transitions between the charges that count, in eV above the perfect crystal's valence edge, so with no shallow, hydrogen-like ones. HSE06 has only the charges that r²SCAN makes stable, or nearly so, in or near its gap, at the core or in the crystal. The core's are given only within the window in which the clean core stays neutral, as judged by the clean array's bands and by opening or forming a bond to trap two carriers, with like trials of one.", "r²SCAN": {"crystal's_gap": 2.71, "in_the_perfect_crystal": {"+1/0": 0.45, "0/−1": 1.04}, "window": [0.99, 2.47], "at_the_core": {"+1/−1": 2.15}, "binding_eV_with_the_Fermi_level_at_the_window's_ends": [2.2, -0.08]}, "HSE06": {"crystal's_gap": 3.38, "in_the_perfect_crystal": {"+2/+1": 0.25, "+1/0": 0.83, "0/−1": 1.46}, "window": [1.42, 3.14], "at_the_core": {"+1/−1": 2.72}, "binding_eV_with_the_Fermi_level_at_the_window's_ends": [2.45, -0.12]}}, "by_place": {"about": "r²SCAN's binding at each unlike place that it relaxed, with the charge −1 there and in the perfect crystal. It leaves out 5 where the defect didn't hold that charge or the other dislocation changed, which may be lower.", "columns": ["x from the core's middle (Å)", "y", "the clean site's volume (% over the crystal's)", "nearest atoms", "binding (eV)"], "rows": [[-9.4, -9.5, 0.1, "4 Zn at 2.48 Å", 0.01, "between the dislocations"], [-1.3, 3.0, 4.0, "4 Zn at 2.48–2.51 Å", -0.08], [2.1, 2.9, 2.2, "4 Zn at 2.47–2.51 Å", -0.11], [3.5, -0.1, -1.2, "4 Zn at 2.46–2.49 Å", -0.44], [1.5, -3.2, -2.3, "4 Zn at 2.46–2.50 Å", -0.57], [-2.8, 0.0, -2.0, "4 Zn at 2.45–2.55 Å", -0.68]]}, "structures_in_r²SCAN": {"about": "Of the main states. Atoms are given in Å from the guest, with z along the line, and at the core y normal to {111}. The crystal's nearest neighbours are 2.33 Å apart. A Löwdin charge depends on its basis, and suits only a comparison of the two places.", "clean_core": {"period_ang": 3.81, "in_7.62_ang_of_line": {"rings_of_3_4_5_or_7_atoms": {}, "atoms_without_their_four_usual_neighbours": {"S bonded to 3 Zn": 2}}, "shortest_and_longest_bonds_ang": {"Zn–S": [2.24, 2.51]}, "least_and_greatest_bond_angle_deg": [86, 135]}, "at_the_core": {"ang_from_the_core's_middle": 3.7, "side": "level with its middle", "clean_site's_Voronoi_volume_percent_over_the_crystal's": -1.2, "clean_site's_neighbours": {"Zn": 4}, "electron's_potential_energy_at_the_clean_site_over_the_far_atoms'_eV": 0.53, "nearest_atoms": "3 Zn + 1 S at 2.50–2.61 Å", "ang_off_its_site": 0.25, "host_atoms_that_moved_over_0.3_bonds": 10, "Lowdin_charge_e": -0.69, "moment_added_to_the_cell_muB": 0.0, "charge_correction_eV": 0.08, "atoms": ["Sb 0.00 0.00 0.00", "Zn 2.29 0.99 0.07", "Zn 0.03 -2.48 0.47", "Zn -2.19 0.99 0.84", "S -0.05 -0.03 -2.61", "S -3.37 0.16 -1.07", "S -0.08 -0.01 3.70", "S 1.18 -3.21 -1.44", "Zn -2.15 0.93 -2.89", "S 1.78 3.29 -0.33", "S 3.28 0.09 -1.83", "S 3.22 0.13 2.04", "S -2.23 -3.07 0.70", "Zn 0.01 -2.31 -3.21", "S -1.78 3.30 1.26", "S 1.13 -3.11 2.39", "Zn -3.28 -2.17 -1.16"]}, "in_the_perfect_crystal": {"nearest_atoms": "4 Zn at 2.48 Å", "ang_off_its_site": 0.01, "host_atoms_that_moved_over_0.3_bonds": 0, "Lowdin_charge_e": -1.43, "moment_added_to_the_cell_muB": 0.0, "charge_correction_eV": 0.09, "atoms": ["Sb 0.00 0.00 0.00", "Zn -1.17 0.83 2.02", "Zn -1.18 0.83 -2.02", "Zn 0.00 -2.48 0.00", "Zn 2.34 0.83 0.00", "S -0.01 0.00 -3.89", "S -0.01 0.00 3.89", "S 3.39 0.00 -1.94", "S 1.12 -3.19 -1.94", "S -2.25 -3.19 0.00", "S 2.26 3.19 0.00", "S 3.39 0.01 1.95", "S 1.12 -3.19 1.95", "S -3.39 0.01 -1.95", "S -1.14 3.19 -1.95", "S -3.39 0.01 1.96", "S -1.14 3.19 1.96"]}}, "notes_on_the_results": {"doubts": ["With the guest replaced by S again, the dislocation relaxed up to 0.06 eV below the clean cell in r²SCAN. In every method such a fall is taken off the binding of each state whose core has changed in that way, which for the main one is 0.06 eV in r²SCAN, 0.10 eV in HSE06 and 0.09 eV in the dielectric-dependent r²SCAN hybrid. A state that is only about halfway there is unsure by the whole fall, and a level includes any difference between its two charges' falls.", "Atoms over two bonds from the defect moved by up to 1.3 Å, so the core has shifted or been rebuilt, and the value holds for one defect in each 15 Å of line."]}, "run_times": ["r²SCAN relaxation of the host alone in the dipole's cell, with a search for lower electronic states, in our DFT code (576 atoms): 43 s on one H100.", "a search of a defect's sites and shapes, with the learned potential PET-MAD, 2 runs (576 atoms): 258 to 332 s each on 16 vCPUs (AMD EPYC 9755).", "r²SCAN relaxation of the defect in the dipole's cell, with a search for lower electronic states, in our DFT code, 39 runs (576 atoms): 41 to 325 s each on one H100.", "relaxations with a learned potential, and not DFT, 10 runs (576 atoms): 3 to 18 s each on one shared H100.", "r²SCAN relaxation of the host after the guest has left, in the dipole's cell, with a search for lower electronic states, in our DFT code, 6 runs (576 atoms): 44 to 62 s each on one H100.", "HSE06 single point of the defect in the dipole's cell, with a search for lower electronic states, in our DFT code, 4 runs (576 atoms): 87 to 122 s each on one H100.", "HSE06 single point of the host alone in the dipole's cell, with a search for lower electronic states, in our DFT code (576 atoms): 93 s on one H100.", "HSE06 single point of the host after the guest has left, in the dipole's cell, with a search for lower electronic states, in our DFT code (576 atoms): 88 s on one H100.", "r²SCAN relaxation of carriers that the clean core traps, in the dipole's cell, with a search for lower electronic states, in our DFT code, 7 runs (576 atoms): 48 to 412 s each on one H100.", "HSE06 single point of carriers that the clean core traps, in the dipole's cell, with a search for lower electronic states, in our DFT code, 3 runs (576 atoms): 89 to 92 s each on one H100.", "dielectric-dependent r²SCAN hybrid single point of the defect in the dipole's cell, with a search for lower electronic states, in our DFT code (576 atoms): 122 s on one H100.", "dielectric-dependent r²SCAN hybrid single point of the host alone in the dipole's cell, with a search for lower electronic states, in our DFT code (576 atoms): 127 s on one H100.", "dielectric-dependent r²SCAN hybrid single point of the host after the guest has left, in the dipole's cell, with a search for lower electronic states, in our DFT code (576 atoms): 123 s on one H100.", "r²SCAN relaxation of the host alone in the perfect supercell, with a search for lower electronic states, in our DFT code (576 atoms): 36 s on one H100.", "r²SCAN relaxation of the defect in the perfect supercell, with a search for lower electronic states, in our DFT code, 13 runs (576 atoms): 39 to 596 s each on one H100.", "HSE06 single point of the defect in the perfect supercell, with a search for lower electronic states, in our DFT code, 4 runs (576 atoms): 90 to 119 s each on one H100.", "HSE06 single point of the host alone in the perfect supercell, with a search for lower electronic states, in our DFT code (576 atoms): 92 s on one H100.", "dielectric-dependent r²SCAN hybrid single point of the defect in the perfect supercell, with a search for lower electronic states, in our DFT code (576 atoms): 128 s on one H100.", "dielectric-dependent r²SCAN hybrid single point of the host alone in the perfect supercell, with a search for lower electronic states, in our DFT code (576 atoms): 130 s on one H100."]}